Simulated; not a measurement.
{"formula": "ScMnSi", "space_group": "P-62m", "property": "phonon spectrum", "method": {"name": "harmonic phonons by finite displacements in r²SCAN", "program": "The DFT code for the forces and phonopy 4.13 for the interpolation, with our own scripts for the force constants and sums", "known_error": "In our tests on crystals that r²SCAN makes magnetic metals, the highest optical frequency at Γ, without any longitudinal shift, was typically 4% from the measured one and at worst 19% (12 crystals), but it gave a stable ferromagnet (hcp Co) a large imaginary mode in two programs."}, "notes": ["The force constants are from frozen waves at 10 distinct wavevectors, on a superlattice that is at least 13 Å across.", "The k-mesh stands for a supercell 45 Å across, and not the 48 or more that we aim at in a metal, to keep within our limits on one calculation's memory and time.", "Its magnetic state has less symmetry than its space group, as has any distortion that comes with it, which can split modes, and where it makes two kinds of one named point, the softer is listed.", "The electrons are smeared by 0.15 eV, which weakens any anomaly that comes from the Fermi surface.", "The sums over the modes are given whether or not the crystal survives to each temperature, and leave out anharmonicity, thermal expansion, the electrons' part and the spins' part.", "The k-points can move a metal's low modes far: in our tests a denser mesh raised one by half in one metal, and made a large imaginary one real in another.", "An instability that the Fermi surface causes between the calculated wavevectors could be missed, as could a weak one to a uniform strain.", "The Debye temperature is that of a Debye spectrum with the same mean frequency, and can lie far from the usual one, which rests on the sound waves.", "The dispersion's lines are in the reciprocal axes of the conventional cell, and run from Γ up to the wave that doubles the primitive cell. A point with * is interpolated, which is least sure for the lowest branches, and can make a real mode imaginary. The moments make some equivalent directions unlike. Each line is only one of those, and its indices don't say which.", "The remaining notes are on the crystal's structure and ground state.", "A real form can lie above another if it is made at high pressure or temperature. DFT can also misrank two forms, as r²SCAN puts rutile above anatase, and hcp Co above bcc.", "r²SCAN can give a metal moments that are too large, or that the real one lacks, and can choose the wrong order.", "r²SCAN's large moments on Mn made several metals' volumes over 5% too large in our tests."], "caution": "The crystal's structure or ground state is in some doubt; see the notes after the results.", "structure": {"cell": {"a": 6.592, "c": 3.935}, "sites": [["Sc", "3f", 0.4218, 0, 0], ["Mn", "3g", 0.7607, 0, 0.5], ["Si", "1a", 0, 0, 0], ["Si", "2d", "1/3", "2/3", 0.5]], "relaxed_in": "r²SCAN", "starting_structure": "a calculated one from the Materials Project"}, "values": {"has_imaginary_modes": false, "highest_frequency_cm-1": 368, "optical_frequencies_at_gamma_cm-1": [166, 166, 175, 182, 182, 182, 188, 191, 191, 212, 217, 222, 226, 243, 258, 282, 294, 300, 312, 316, 323, 328, 336, 366], "frequencies_at_zone_boundary_cm-1": {"L": [81, 134, 148, 155, 165, 165, 166, 174, 184, 187, 189, 198, 203, 205, 216, 217, 222, 227, 294, 306, 308, 312, 326, 329, 332, 341, 365], "M": [96, 108, 111, 135, 142, 150, 172, 178, 181, 184, 197, 198, 199, 209, 213, 222, 226, 248, 283, 307, 310, 320, 324, 326, 329, 330, 367], "A": [138, 144, 145, 150, 171, 173, 177, 178, 182, 184, 187, 188, 190, 193, 205, 211, 219, 222, 286, 305, 311, 321, 326, 331, 337, 342, 361]}, "dispersion_cm-1": {"(ζ, 0, 0)": {"ζ = 0": [0, 0, 0, 166, 166, 175, 182, 182, 182, 188, 191, 191, 212, 217, 222, 226, 243, 258, 282, 294, 300, 312, 316, 323, 328, 336, 366], "ζ = 1/4*": [56, 67, 88, 150, 156, 158, 168, 180, 185, 191, 191, 203, 210, 211, 218, 226, 234, 250, 283, 301, 304, 316, 321, 324, 329, 332, 367], "ζ = 1/2": [96, 108, 111, 135, 142, 150, 172, 178, 181, 184, 197, 198, 199, 209, 213, 222, 226, 248, 283, 307, 310, 320, 324, 326, 329, 330, 367]}, "(ζ, ζ, 0)": {"ζ = 0": [0, 0, 0, 166, 166, 175, 182, 182, 182, 188, 191, 191, 212, 217, 222, 226, 243, 258, 282, 294, 300, 312, 316, 323, 328, 336, 366], "ζ = 1/3*": [106, 113, 117, 117, 150, 158, 170, 181, 187, 191, 195, 199, 201, 203, 215, 217, 224, 232, 294, 311, 315, 318, 321, 322, 327, 331, 367], "ζ = 1/2": [98, 107, 110, 135, 140, 154, 174, 179, 180, 186, 199, 201, 205, 206, 209, 225, 226, 247, 284, 309, 312, 316, 323, 324, 328, 333, 365]}, "(0, 0, ζ)": {"ζ = 0": [0, 0, 0, 166, 166, 175, 182, 182, 182, 188, 191, 191, 212, 217, 222, 226, 243, 258, 282, 294, 300, 312, 316, 323, 328, 336, 366], "ζ = 1/4*": [92, 96, 117, 158, 162, 172, 180, 182, 186, 188, 190, 196, 205, 206, 208, 212, 219, 232, 298, 301, 309, 320, 324, 327, 332, 335, 361], "ζ = 1/2": [138, 144, 145, 150, 171, 173, 177, 178, 182, 184, 187, 188, 190, 193, 205, 211, 219, 222, 286, 305, 311, 321, 326, 331, 337, 342, 361]}}, "density_of_states": {"bin_width_cm-1": 20, "percent_of_modes": [0, 0, 0, 1, 3, 3, 4, 8, 10, 15, 14, 7, 1, 0, 4, 11, 15, 0, 4]}, "mean_frequency_cm-1": 226, "mean_frequency_by_element_cm-1": {"Sc": 207, "Mn": 185, "Si": 287}, "debye_temperature_of_the_mean_frequency_K": 434, "widest_gap_cm-1": 24, "branch_groups": [{"branches": 18, "range_cm-1": [0, 258], "kinetic_energy_percent": {"Mn": 46, "Sc": 43, "Si": 11}}, {"branches": 8, "range_cm-1": [282, 342], "kinetic_energy_percent": {"Si": 78, "Sc": 15}}, {"branches": 1, "range_cm-1": [361, 368], "kinetic_energy_percent": {"Si": 79, "Mn": 20}}], "zero_point_energy_meV_per_atom": 42.1, "vibrational_free_energy_meV_per_atom": {"50 K": 42, "100 K": 40, "200 K": 28, "298 K": 6, "600 K": -103, "1000 K": -306}, "vibrational_entropy_J_per_K_mol_atoms": {"50 K": 1.1, "100 K": 6.0, "200 K": 17.2, "298 K": 25.7, "600 K": 42.2, "1000 K": 54.7}, "isochoric_heat_capacity_J_per_K_mol_atoms": {"50 K": 3.3, "100 K": 11.7, "200 K": 19.9, "298 K": 22.4, "600 K": 24.3, "1000 K": 24.7}, "isochoric_specific_heat_at_298_K_J_per_g_K": 0.525, "mean_on_site_force_constant_N_per_m": {"Sc": 122, "Mn": 121, "Si": 145}, "rms_displacement_along_one_axis_at_298_K_Å": {"Sc": 0.075, "Mn": 0.075, "Si": 0.076}, "rms_displacement_along_one_axis_at_0_K_Å": {"Sc": 0.045, "Mn": 0.043, "Si": 0.049}, "rms_displacement_by_axis_at_298_K_Å": {"Sc": {"c": 0.073, "perpendicular to c": 0.076}, "Mn": {"c": 0.081, "perpendicular to c": 0.072}, "Si": {"c": 0.07, "perpendicular to c": 0.078}}}, "ground_state": {"method": "r²SCAN", "program": "dft", "energy_above_hull_meV_per_atom": 8, "magnetic_order": "antiferromagnetic"}, "notes_on_the_results": {"notes": ["The zone's boundary is listed only where a wave doubles the cell. The softest mode there has 45% of its kinetic energy on Mn, 32% on Sc and 24% on Si. Si moves furthest.", "The forces are those of its calculated antiferromagnetic order at 0 K.", "The remaining notes are on the crystal's structure and ground state.", "The crystal lies 8 meV per atom above another structure of this formula, one built by analogy with a form of ScFeSi, in space group Pnma.", "A non-collinear magnetic order, of which none was calculated, is likely to be lower.", "In its magnetic order, a distortion strains the crystal by up to 0.3% and shifts atoms by up to 0.02 Å, which is averaged out in the structure that is given."]}, "run_times": {"this_property": ["r²SCAN single point, 201 runs (spin-polarised): from 33 s (18 atoms, 240 k-points) to 4.7 min (72 atoms, 60 k-points) on 16 vCPUs, summing to 7.3 h.", "phonopy, phonon spectrum and thermal properties from given force constants (9 atoms): 2 s on 4 vCPUs (AMD EPYC).", "phonopy, phonon density of states from given force constants (9 atoms): 2 s on 4 vCPUs (AMD EPYC).", "phonopy, phonon dispersion from given force constants (9 atoms): 1 s on 4 vCPUs (AMD EPYC).", "Together these used 117 vCPU-hours."]}}